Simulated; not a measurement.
{"formula": "Pd2Cu5Al", "space_group": "Pbam", "property": "electric field gradients and quadrupole couplings", "method": {"name": "r²SCAN", "program": "our DFT code", "known_error": "In our tests on 74 crystals, 83 quadrupole couplings of various elements lay typically 10% from the measured ones, and within 25% four times in five, though small ones can be far off."}, "notes": ["The gradients are for atoms at rest. Vzz is the tensor's principal value of largest size. A coupling is the size of eQVzz/h, for the isotope's tabulated quadrupole moment Q (Stone, IAEA, INDC(NDS)-0833, 2021). A site's number counts its element's sites in the structure's order.", "The gradient at Pd is what is left of large parts that cancel. In our repeats of gradients over 0.3 × 10²¹ V/m² that passed our other checks, our DFT code's and VASP's sizes differed by over a quarter at 3 of 36 sites of Pd and 12 of 55 of Pt."], "caution": "Some of these results are doubtful; see the notes after them.", "values": {"sites": {"Pd": {"Vzz_1e21_V_per_m2": -3.61, "asymmetry": 0.28, "isotope": "105Pd", "quadrupole_coupling_size_MHz": 57.5, "highest_NQR_line_MHz": 17.0}, "Cu1": {"Vzz_1e21_V_per_m2": 3.47, "asymmetry": 0.34, "Vzz_axis": "at 48° to its shortest bond (to Cu)", "isotope": "63Cu", "quadrupole_coupling_size_MHz": 18.5, "highest_NQR_line_MHz": 9.4}, "Cu2": {"Vzz_1e21_V_per_m2": 2.97, "asymmetry": 0.35, "Vzz_axis": "along c", "isotope": "63Cu", "quadrupole_coupling_size_MHz": 15.8, "highest_NQR_line_MHz": 8.05}, "Cu3": {"Vzz_1e21_V_per_m2": 2.34, "asymmetry": 0.22, "Vzz_axis": "at 47° to its shortest bond (to Cu)", "isotope": "63Cu", "quadrupole_coupling_size_MHz": 12.5, "highest_NQR_line_MHz": 6.28}, "Al": {"Vzz_1e21_V_per_m2": 1.81, "asymmetry": 0.08, "isotope": "27Al", "quadrupole_coupling_size_MHz": 6.43, "highest_NQR_line_MHz": 1.93}}}, "structure": {"cell": {"a": 5.255, "b": 10.485, "c": 3.661}, "sites": [["Pd", "4g", 0.2287, 0.3806, 0], ["Cu", "2b", 0, 0, 0.5], ["Cu", "4g", 0.2278, 0.1306, 0], ["Cu", "4h", 0.0211, 0.7511, 0.5], ["Al", "2d", 0, 0.5, 0.5]], "relaxed_in": "r²SCAN", "starting_structure": "a calculated one from the Alexandria database"}, "ground_state": {"method": "r²SCAN", "program": "our DFT code", "energy_above_hull_meV_per_atom": 35, "magnetic_order": "none"}, "notes_on_the_results": {"notes": ["By Löwdin's projections, Cu1's d orbitals hold 9.78 electrons, and dxy + dx²−y² − (dxz + dyz)/2 − dz² is +0.01, with z along the axis of Vzz; Cu2's d orbitals hold 9.78 electrons, and dxy + dx²−y² − (dxz + dyz)/2 − dz² is 0.00, with z along the axis of Vzz; Cu3's d orbitals hold 9.79 electrons, and dxy + dx²−y² − (dxz + dyz)/2 − dz² is 0.00, with z along the axis of Vzz. These counts move charge from anions to cations, so they compare only between sites with like neighbours, and to about 0.03 electron. A positive imbalance makes Vzz more positive, but uneven p orbitals, which aren't counted, often outweigh it.", "At Pd and Al, a coarser mesh of k-points may change the gradient by up to a quarter, or by 0.04 × 10²¹ V/m² where it is small."]}, "run_times": {"this_property": ["Our DFT code, r²SCAN single point with electric field gradients, 2 runs (16 atoms): 24 s (420 k-points) and 39 s (936 k-points) on 16 vCPUs (Intel Xeon).", "Our DFT code, r²SCAN single point (16 atoms, 420 k-points): 28 s on 16 vCPUs (Intel Xeon).", "Together these used 24 vCPU-minutes."]}}